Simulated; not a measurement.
{"formula": "NiTeO4", "space_group": "P2_1/c", "property": "refractive index and optical absorption", "method": {"name": "r²SCAN+U by independent particles, moved to HSE06's gap, without excitons, local fields, phonons or spin–orbit coupling", "program": "dft", "known_error": "We have no test on magnets, and in our tests on 54 other crystals with direct gaps over 1.2 eV, it missed the refractive index measured below the gap by 3% on average."}, "notes": ["In a magnet one shift for all transitions is crude, and those within an ion's own shell, which colour many such crystals, are missing. If p, d or f levels of Te form a band edge, spin–orbit coupling mixes them, which can brighten a weak or forbidden transition, though not one that parity forbids, and can shrink the spread between polarisations.", "The onsets share the error of HSE06's gap. In our tests on 44 magnetic insulators of 3d metals, HSE06 missed the measured gap, mostly an edge of absorption, by 0.7 eV on average, and was usually too wide.", "The remaining notes are on the crystal's structure and ground state.", "In our tests on oxides of divalent Mn or Ni, the gap in r²SCAN with a U was mostly too narrow, by up to 1.8 eV.", "r²SCAN+U can choose the wrong magnetic order, or give one to a crystal that really has none."], "values": {"refractive_index_at_long_wavelengths": 2.07, "electronic_permittivity": 4.28, "refractive_index_at_589_nm": 2.14, "refractive_index_at_589_nm_by_polarisation": {"at 20° from c": 2.09, "along b": 2.12, "at 43° from a": 2.2}, "birefringence_at_long_wavelengths": 0.114, "birefringence_at_589_nm": 0.109, "abbe_number": null, "onset_of_direct_absorption_at_1_per_μm_eV": 3.27, "onset_above_band_gap_eV": 0.6, "onset_of_direct_absorption_at_10_per_μm_eV": 3.9, "direct_absorption_at_589_nm_per_μm": 0, "efficiency_of_an_ideal_solar_cell_0.5_μm_thick_by_direct_absorption_percent": 2.8}, "structure": {"cell": {"a": 5.547, "b": 4.662, "c": 5.568, "beta": 113.33}, "sites": [["Ni", "2a", 0, 0, 0], ["Te", "2d", 0.5, 0, 0.5], ["O", "4e", 0.1748, 0.1823, 0.3617], ["O", "4e", 0.3518, 0.7187, 0.6706]], "relaxed_in": "r²SCAN+U (U = 2.4 eV on Ni)", "starting_structure": "a calculated one from the Materials Project"}, "ground_state": {"method": "r²SCAN+U", "program": "dft", "energy_above_hull_meV_per_atom": 0, "magnetic_order": "antiferromagnetic"}, "notes_on_the_results": {"notes": ["Every transition is moved up by 0.92 eV, which makes the least direct gap 2.69 eV, as in HSE06. That is also its band gap, to within 0.02 eV.", "The transition across r²SCAN+U's least direct gap is forbidden or nearly so: its Kane energy 2|p|²/m is under 0.01 eV. The first transition at that point whose mean Kane energy is 1 eV or more lies 0.62 eV higher.", "Direct absorption that is under 1 per μm, but can still matter in a thick piece, begins at the least direct gap of 2.69 eV.", "Some polarisation reaches 1 per μm at 3.12 eV, and at 3.67 eV all of them do, a spread of 0.55 eV. The first polarisation lies at 27° from c and the last at 50° from a, 90° apart.", "Up to 10 eV, the mean ε₂, smoothed, has a peak of 2.7 at 5.6 eV.", "The mean index rises by 0.0588 from 656 to 486 nm, for an Abbe number of 19.4, which doesn't count, since the crystal absorbs at or near those wavelengths.", "Sunlight (AM1.5G) offers 4.2 mA/cm² above the band gap of 2.68 eV, of which a film 500 nm thick on a mirror, with no reflection at its front, absorbs 1.3. With only the radiative loss of a perfect absorber with that gap, a film's efficiency would be 2.8%."]}, "run_times": {"this_property": ["HSE06 single point with band energies (24 atoms, 32 k-points, bands at 4 k-points, spin-polarised): 69 s on 16 vCPUs (AMD EPYC).", "r²SCAN+U single point with independent-particle optics, 2 runs (24 atoms, 144 k-points, spin-polarised): 3.8 min (1 k-point for the optics, 53 empty bands) and 52 min (82 empty bands) on 4 vCPUs (Intel Xeon 6975P-C).", "Together these used 4.0 vCPU-hours."]}}